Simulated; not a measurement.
{"formula": "BiB3O6", "space_group": "P2_1/c", "property": "point defect", "of": {"defect": "Cl on O's site", "site": ["O", "4e", 0.2288, 0.5795, 0.9389]}, "method": {"name": "DD-RSH-CAM supercell at one k-point, with the atoms held where r²SCAN left them after a search in PBEsol, and corrected for its size", "program": "VASP 6.6.1, with our DFT code for the band gap and the permittivities, and pydefect 0.10.1 for the correction", "known_error": "Seventeen donors' levels were 0.19 eV from measured ones on average, but the six deeper than 0.1 eV were 0.4 off and the worst 1.7."}, "notes": ["VASP then ran DD-RSH-CAM on four of the defect's structures and on the perfect cell, with the atoms held. Those are the states that were stable in r²SCAN or might become so, and the hybrid hasn't tested any other charge. The valence-band top is the perfect cell's highest level, moved by r²SCAN's step from its k-point to the true top, and the gap of 6.1 eV is DD-RSH-CAM's by our DFT code. These values leave out spin–orbit coupling, which narrows the ground state's gap by 0.54 eV. DD-RSH-CAM's share of exact exchange falls from 100% at short range to 25% at long range, which is the inverse of the crystal's electronic permittivity, and is half way between at 0.3 Å.", "Only the nearest neighbours are listed, so longer bonds may be left out.", "The remaining notes are on the crystal's structure and ground state.", "With spin–orbit coupling a gap in r²SCAN is usually too narrow, so it needn't be nearer the real one than the gap without."], "caution": "Some of these results are doubtful; see the notes after them.", "structure": {"cell": {"a": 4.263, "b": 11.713, "c": 7.278, "beta": 91.02}, "sites": [["Bi", "4e", 0.1609, 0.1149, 0.3695], ["B", "4e", 0.2, 0.0926, 0.8687], ["B", "4e", 0.3105, 0.6253, 0.4348], ["B", "4e", 0.319, 0.6614, 0.7941], ["O", "4e", 0.1481, 0.6266, 0.6173], ["O", "4e", 0.1929, 0.5296, 0.3215], ["O", "4e", 0.2117, 0.7223, 0.3246], ["O", "4e", 0.2288, 0.5795, 0.9389], ["O", "4e", 0.3441, 0.1581, 0.7258], ["O", "4e", 0.3559, 0.1162, 0.0411]], "relaxed_in": "r²SCAN", "starting_structure": "a calculated one from the Materials Project"}, "values": {"host_band_gap_eV": 6.06, "stable_charges": [1, 0, -1], "further_charges_may_be_stable": true, "transition_levels": [{"charges": "+1/0", "above_valence_band_eV": 5.01, "below_conduction_band_eV": 1.04}, {"charges": "0/-1", "above_valence_band_eV": 6.02, "below_conduction_band_eV": 0.04}]}, "ground_state": {"method": "r²SCAN", "program": "our DFT code", "energy_above_hull_meV_per_atom": 0, "magnetic_order": "none"}, "notes_on_the_results": {"notes": ["Charges from +1 to −1 were calculated, in a supercell of 120 atoms whose images lie 8.5 Å apart. There, at one mean-value k-point, away from Γ, VASP relaxed twelve defect structures with PBEsol, and then, with r²SCAN, the best at each charge that the defect held. A relaxation stops, often at its first step in the second functional, once it is predicted to gain under 4 meV more in the first or 8 meV in the second, and that gain is counted. One that runs out of steps may have up to 50 meV left. The size correction (after Kumagai and Oba) uses a static permittivity of 11 to 26 by axis. Of three sites it is on the one that is lowest at a charge of +1, by 1.12 and 1.94 eV in PBEsol. Its other charges were started only there, and on another site its levels may differ. Of the six sites that O has, only three were calculated.", "As the Fermi level rises through the gap, the defect's charge goes from +1 to 0, then −1. (+1/0) lies 5.01 eV above the valence-band top and 1.04 eV below the conduction-band bottom. (0/−1) lies 6.02 eV above the valence-band top and 0.04 eV below the conduction-band bottom.", "Counting from the valence-band top, the study from r²SCAN's energies, in HSE06's gap of 4.9 eV, has (+1/0) at 3.88 eV. That puts (+1/0) 1.06 eV below HSE06's conduction-band bottom. That study's energy at a charge of 0 isn't plain r²SCAN's, whose self-interaction tends to spread a carrier. The trapped electron's energy is taken from its orbital, as calculated in the same structure without that carrier.", "At a charge of +1, it has 1 B at 2.04 Å and 3 Bi at 2.64 to 2.87 Å, where O had 1 B at 1.48 Å and 3 Bi at 2.23 to 2.96 Å, and lies 0.3 Å off the site. At a charge of 0, with one unpaired electron and 79% of the atoms' spin on one Bi, it has 1 B at 2.01 Å and 3 Bi at 2.61 to 2.92 Å, where O had 1 B at 1.48 Å and 3 Bi at 2.23 to 2.96 Å, and lies 0.3 Å off the site. At a charge of −1, it has 1 B at 1.99 Å and 2 Bi at 2.52 to 2.72 Å, where O had 1 B at 1.48 Å and 2 Bi at 2.23 to 2.35 Å, and lies 0.3 Å off the site.", "At a charge of −1, DD-RSH-CAM leaves a force of 0.8 eV/Å, net of any in the perfect cell, on an atom, so that state might gain up to some tenths of an eV by relaxing. With self-interaction taken out, the study in r²SCAN traps an electron 1.06 eV from the conduction-band bottom, at a charge of 0. Methods can differ by half an eV or more on such a carrier, even on one structure.", "At a charge of −1 the extra electrons spread widely from each of the search's usual starting structures that settled in PBEsol, whose conduction band lies too low. So three distorted starting structures were relaxed again at a k-point where that band lies 0.11 eV higher. The lowest structure that kept those electrons localised was relaxed in r²SCAN at the usual k-point, and kept them there too.", "No starting structure put a second electron into the first one's distortion, so a state with two may lie lower than any here, which would deepen its level or add one.", "The level (0/−1) lies so near the conduction-band bottom that the charge −1 may not be stable. In the study in r²SCAN, the last electron at a charge of −1 is bound hardly more deeply, if at all, than one that traps itself in the perfect crystal, which gains 0.72 eV with its self-interaction avoided. So it may belong or pass to the host, and that charge may not be stable. In our tests on nine oxides of Zn, Cd or main-group metals, DD-RSH-CAM's gap was always wider than the measured one, by 0.7 eV on average. So this gap may be too wide, and levels may lie nearer one edge or both than is given.", "Another form of this crystal is 4 meV per atom lower, so this one may be unstable to a distortion that this supercell can't hold.", "The remaining notes are on the crystal's structure and ground state.", "Without spin–orbit coupling, a wide gap in r²SCAN of an oxide of Bi is typically within about 10% of the measured edge of absorption."]}, "run_times": {"this_property": ["Our DFT code, r²SCAN DFPT permittivity and Born charges with their ground state (40 atoms, 24 k-points, further k-points of its own for the field's response): 27 s on 16 vCPUs (AMD EPYC).", "Our DFT code, RPA@r²SCAN dielectric matrix at one q-point with its ground state (40 atoms, 2 k-points, 1,516 empty bands, 150 eV screening cutoff): 54 s on 16 vCPUs (AMD EPYC).", "Our DFT code, DD-RSH-CAM single point (40 atoms, 20 k-points): 2.1 min on 16 vCPUs (AMD EPYC).", "Our DFT code, DD-RSH-CAM's screened stand-in single point with band energies (40 atoms, 20 k-points, bands at 4 k-points): 3.9 min on 16 vCPUs (AMD EPYC).", "Our DFT code, r²SCAN single point (40 atoms, 24 k-points): 19 s on 4 vCPUs (AMD EPYC).", "Our DFT code, HSE06 single point with band energies (40 atoms, 20 k-points, bands at 4 k-points): 2.9 min on 16 vCPUs (AMD EPYC).", "Our DFT code, r²SCAN single point with band energies (40 atoms, 56 k-points, bands at 4 k-points): 15 s on 16 vCPUs (AMD EPYC).", "Our DFT code, r²SCAN DFPT Γ-point phonons, permittivity and Born charges with their ground state (40 atoms, 24 k-points, further k-points of its own for the field's response): 87 s on 16 vCPUs (AMD EPYC).", "pydefect, finite-size charge corrections, 23 runs: 2 to 10 s each on 4 vCPUs, summing to 91 s.", "Its runs, timed or not, include those on the perfect crystal, and the semilocal search for the defect's structures."]}}